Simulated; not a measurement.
{"formula": "YMnCrO6", "space_group": "P-31c", "property": "magnetic ground state among collinear orders", "method": {"name": "r²SCAN+U (U = 1.7 eV on Mn and 1 eV on Cr)", "program": "dft", "known_error": "On oxides and halides with a U in our tests, it told rightly whether a magnet has a net moment or is an antiferromagnet in 158 of 184, missed measured ordered moments by 0.3 μB on average, and gave an order to 10 of 11 that really have none. Its competing phases and elements may have used one too. Put on one zero, their energies agreed within 0.13 meV per atom in nine of ten, but about one magnetic run in fifty ended in another state."}, "notes": ["The moments are spins alone, and a site's is that within a sphere whose radius is about 0.4 of its atom's shortest bond.", "In our tests on oxides, the gap in r²SCAN with a U missed measured ones by 0.5 eV on average, and was about as often too wide as too narrow."], "caution": "Some of these results are doubtful; see the notes after them.", "structure": {"cell": {"a": 4.909, "c": 9.695}, "sites": [["Y", "2b", 0, 0, 0], ["Mn", "2c", "1/3", "2/3", 0.25], ["Cr", "2d", "2/3", "1/3", 0.25], ["O", "12i", 0.0032, 0.3726, 0.643]], "relaxed_in": "r²SCAN+U (U = 1.7 eV on Mn and 1 eV on Cr)", "starting_structure": "a calculated one from the Open Quantum Materials Database"}, "values": {"magnetic_order": "ferromagnetic", "kind_of_order_is_decided_in_this_method": true, "net_moment_μB_per_formula_unit": 4.0, "magnetisation_T": 0.46, "site_moments_μB": {"Mn": 2.57, "Cr": 1.14, "O": -0.05}, "list_of_orders": [{"order": "parallel spins", "energy_meV_per_magnetic_atom": 0}, {"order": "spins opposed in none of the Cr–Mn pairs at 2.83 Å, half at 4.85 Å and none at 5.67 Å", "energy_meV_per_magnetic_atom": 2.4}, {"order": "spins opposed in none of the Cr–Mn pairs at 2.83 Å, all at 4.85 Å and none at 5.67 Å", "energy_meV_per_magnetic_atom": 4.7}, {"order": "spins opposed in 1/3 of the Cr–Mn pairs at 2.83 Å, none at 4.85 Å and 2/3 at 5.67 Å", "energy_meV_per_magnetic_atom": 22}, {"order": "Cr opposed to Mn (spins opposed in all of the Cr–Mn pairs at 2.83 Å, all at 4.85 Å and all at 5.67 Å)", "energy_meV_per_magnetic_atom": 45}]}, "ground_state": {"method": "r²SCAN+U", "program": "dft", "energy_above_hull_meV_per_atom": 91}, "notes_on_the_results": {"notes": ["By their coarse meshes of k-points, the list's energies can be several meV off.", "This is the lowest state found from 21 collinear starts. The list's distances and energies, per Mn or Cr atom, are from rougher runs with fewer k-points, on the structure relaxed from parallel spins. With the full k-points, and relaxed only where that promised a gain, the best other state lies 2.4 meV per Mn or Cr atom higher. The list leaves out further states, from +22 up.", "The electrons with a U may settle in several states, and this is the lowest that a search found in this cell."]}}